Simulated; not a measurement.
{"series": "Wet etching of SiF₃–OSi(OH)₃, with 6 further water molecules", "what_changes": "the etchant", "about": "These values are gathered from the members' own records, and the series may have further members that aren't given here. A pair of members is compared in the methods that have both. The methods disagree on it if two put it in opposite orders, each by more than any stated margin, and it's otherwise too close to tell if one is within that margin. Signs are counted likewise. A percentage is null where the mean size is within the margin. Agreement between methods doesn't show that they're right.", "quantities": [{"quantity": "the free-energy barrier at 25 °C, in kJ/mol, as the largest rise from the separate reactants, their complex or an intermediate", "methods_and_checks": ["Each cluster is a free molecule, whose name gives the bond that breaks after a dash, or as atoms 1 and 2 of its SMILES, and one step's rate isn't a film's etch rate. The functionals' values are def2-TZVPD single points by PySCF 2.15.1, in SMD water unless another continuum is named, on B3LYP-D4's structures, which a learned potential proposed, and with B3LYP-D4's vibrations. Any CCSD(T) is Psi4 1.11's DLPNO, with MP2's correction to the basis limit and ωB97M-V's solvation. The separate reactants are the cluster alone, and the etchant with its waters, each at 1 mol/L but for water, which is pure. Every method's barrier is along the path whose top is the lowest found by ωB97M-V, though it may start from a minimum beside that path, and every method's highest free energy is on that same path, which needn't be the lowest by the other methods. These calculations missed their check against measurements. ωB97M-V's barriers are 13 kJ/mol (17%) off on average for molecules in water, and order 49 of 53 clearly different pairs rightly, but its differences are about as far off as the measured ones are large. Against films' etch rates it's 27 kJ/mol (30%) off for Si, Ge and their compounds, and 44 (54%) too low for metals' oxides. It orders only 24 of 35 clear pairs of films rightly, and wrongly makes nitride faster than silica in dilute HF, and Ge slower than Si in H₂O₂.", {"for": ["OH⁻", "H₃O⁺ (hydrolysis)"], "about": "Water's own path also runs in such a bath, so a barrier above water's doesn't mean that this etchant slows the step."}, {"for": ["H₃O⁺ (hydrolysis)"], "about": "H₃O⁺ has to stay beside the bond, and one of its own few waters attacks, so its barrier is probably higher than in a bath. "}], "members": [{"member": "water", "note": "Associative. Its record lists a doubt.", "ωB97M-V": 28.3, "PBE0-D3(BJ)": 32.3, "r²SCAN-D4": 33.0, "LC-ωPBE-D3(BJ)": 31.8, "ωB97M-V in C-PCM": 29.0}, {"member": "OH⁻", "note": "Associative.", "ωB97M-V": 57.0, "PBE0-D3(BJ)": 58.6, "r²SCAN-D4": 49.2, "LC-ωPBE-D3(BJ)": 52.1, "ωB97M-V in C-PCM": 63.9}, {"member": "H₃O⁺ (hydrolysis)", "note": "Associative.", "PBE0-D3(BJ)": 45.4, "r²SCAN-D4": 39.5, "LC-ωPBE-D3(BJ)": 52.2, "ωB97M-V in C-PCM": 63.1}, {"member": "HF", "note": "Associative.", "ωB97M-V": 25.2, "PBE0-D3(BJ)": 33.1, "r²SCAN-D4": 28.4, "LC-ωPBE-D3(BJ)": 29.7, "ωB97M-V in C-PCM": 36.4}, {"member": "F⁻", "note": "Associative.", "ωB97M-V": 26.8, "PBE0-D3(BJ)": 33.0, "r²SCAN-D4": 28.1, "LC-ωPBE-D3(BJ)": 30.7, "ωB97M-V in C-PCM": 29.1}, {"member": "HF₂⁻", "note": "Associative.", "ωB97M-V": 28.5, "PBE0-D3(BJ)": 27.1, "r²SCAN-D4": 29.8, "LC-ωPBE-D3(BJ)": 32.8, "ωB97M-V in C-PCM": 27.3}, {"member": "H₃PO₄", "note": "Associative. Its record lists a doubt.", "ωB97M-V": 38.3, "PBE0-D3(BJ)": 42.7, "r²SCAN-D4": 33.5, "LC-ωPBE-D3(BJ)": 39.5, "ωB97M-V in C-PCM": 53.9}]}, {"quantity": "the path's highest free energy above the separate reactants at 25 °C, in kJ/mol", "methods_and_checks": ["Each cluster is a free molecule, whose name gives the bond that breaks after a dash, or as atoms 1 and 2 of its SMILES, and one step's rate isn't a film's etch rate. The functionals' values are def2-TZVPD single points by PySCF 2.15.1, in SMD water unless another continuum is named, on B3LYP-D4's structures, which a learned potential proposed, and with B3LYP-D4's vibrations. Any CCSD(T) is Psi4 1.11's DLPNO, with MP2's correction to the basis limit and ωB97M-V's solvation. The separate reactants are the cluster alone, and the etchant with its waters, each at 1 mol/L but for water, which is pure. Every method's barrier is along the path whose top is the lowest found by ωB97M-V, though it may start from a minimum beside that path, and every method's highest free energy is on that same path, which needn't be the lowest by the other methods. These calculations missed their check against measurements. ωB97M-V's barriers are 13 kJ/mol (17%) off on average for molecules in water, and order 49 of 53 clearly different pairs rightly, but its differences are about as far off as the measured ones are large. Against films' etch rates it's 27 kJ/mol (30%) off for Si, Ge and their compounds, and 44 (54%) too low for metals' oxides. It orders only 24 of 35 clear pairs of films rightly, and wrongly makes nitride faster than silica in dilute HF, and Ge slower than Si in H₂O₂.", {"for": ["OH⁻", "H₃O⁺ (hydrolysis)"], "about": "Water's own path also runs in such a bath, so a barrier above water's doesn't mean that this etchant slows the step."}, {"for": ["H₃O⁺ (hydrolysis)"], "about": "H₃O⁺ has to stay beside the bond, and one of its own few waters attacks, so its barrier is probably higher than in a bath. "}], "members": [{"member": "water", "ωB97M-V": 17.8, "PBE0-D3(BJ)": 16.6, "r²SCAN-D4": 10.8, "LC-ωPBE-D3(BJ)": 18.6, "ωB97M-V in C-PCM": 28.9}, {"member": "OH⁻", "ωB97M-V": -21.1, "PBE0-D3(BJ)": -21.3, "r²SCAN-D4": -25.3, "LC-ωPBE-D3(BJ)": -15.7, "ωB97M-V in C-PCM": -22.7}, {"member": "H₃O⁺ (hydrolysis)", "PBE0-D3(BJ)": 45.4, "r²SCAN-D4": 39.5, "LC-ωPBE-D3(BJ)": 52.2, "ωB97M-V in C-PCM": 63.1}, {"member": "HF", "ωB97M-V": 23.5, "PBE0-D3(BJ)": 26.2, "r²SCAN-D4": 14.5, "LC-ωPBE-D3(BJ)": 29.7, "ωB97M-V in C-PCM": 36.4}, {"member": "F⁻", "ωB97M-V": 16.7, "PBE0-D3(BJ)": 16.4, "r²SCAN-D4": 5.7, "LC-ωPBE-D3(BJ)": 24.0, "ωB97M-V in C-PCM": 13.4}, {"member": "HF₂⁻", "ωB97M-V": 18.7, "PBE0-D3(BJ)": 20.2, "r²SCAN-D4": 18.1, "LC-ωPBE-D3(BJ)": 20.9, "ωB97M-V in C-PCM": 17.5}, {"member": "H₃PO₄", "ωB97M-V": 38.3, "PBE0-D3(BJ)": 42.7, "r²SCAN-D4": 33.5, "LC-ωPBE-D3(BJ)": 39.5, "ωB97M-V in C-PCM": 53.9}]}, {"quantity": "the free energy of the whole reaction with the neutral reagent, between separate molecules with no explicit water at 25 °C, in kJ/mol", "methods_and_checks": ["Each cluster is a free molecule, whose name gives the bond that breaks after a dash, or as atoms 1 and 2 of its SMILES, and one step's rate isn't a film's etch rate. The functionals' values are def2-TZVPD single points by PySCF 2.15.1, in SMD water unless another continuum is named, on B3LYP-D4's structures, which a learned potential proposed, and with B3LYP-D4's vibrations. Any CCSD(T) is Psi4 1.11's DLPNO, with MP2's correction to the basis limit and ωB97M-V's solvation. The separate reactants are the cluster alone, and the etchant with its waters, each at 1 mol/L but for water, which is pure.", "Against eight measured equilibria, ωB97M-V's net reactions are 28 kJ/mol (109%) too favourable for the four in which HF replaces a borate's OH, and 6 (47%) off on average for the rest.", {"for": ["HF"], "about": "Against the NBS tables (Wagman et al., J. Phys. Chem. Ref. Data 11, Suppl. 2, 1982), ωB97M-V in SMD hydrates a lone HF 14 kJ/mol (43%) too weakly, and a water 4 kJ/mol (16%) too strongly, which by itself makes the side with HF too high."}], "members": [{"member": "water", "ωB97M-V": -0.7, "PBE0-D3(BJ)": -0.2, "r²SCAN-D4": -0.9, "LC-ωPBE-D3(BJ)": 1.0, "CCSD(T)": 1.4, "ωB97M-V in C-PCM": 0.6}, {"member": "HF", "ωB97M-V": -12.5, "PBE0-D3(BJ)": -11.0, "r²SCAN-D4": -15.7, "LC-ωPBE-D3(BJ)": -8.5, "CCSD(T)": -12.9, "ωB97M-V in C-PCM": -8.7}, {"member": "H₃PO₄", "ωB97M-V": 23.7, "PBE0-D3(BJ)": 23.8, "r²SCAN-D4": 23.9, "LC-ωPBE-D3(BJ)": 24.0, "CCSD(T)": 24.0, "ωB97M-V in C-PCM": 25.8}], "agreement": {"margin": 4.0, "all methods": {"on_each_member's_sign": {"agree": 2, "disagree": 0, "too_close_to_tell": 1}, "on_each_pair's_order": {"agree": 3, "disagree": 0}}, "PBE0-D3(BJ) against ωB97M-V": {"on_each_member's_sign": {"agree": 2, "disagree": 0, "too_close_to_tell": 1}, "on_each_pair's_order": {"agree": 3, "disagree": 0}, "mean_difference": 0.7, "mean_absolute_difference_as_percent_of_the_mean_size": 5.7, "mean_absolute_difference_in_changes_between_members_as_percent_of_their_mean_size": 3.9}, "r²SCAN-D4 against ωB97M-V": {"on_each_member's_sign": {"agree": 2, "disagree": 0, "too_close_to_tell": 1}, "on_each_pair's_order": {"agree": 3, "disagree": 0}, "mean_difference": -1.07, "mean_absolute_difference_as_percent_of_the_mean_size": 9.8, "mean_absolute_difference_in_changes_between_members_as_percent_of_their_mean_size": 9.4}, "LC-ωPBE-D3(BJ) against ωB97M-V": {"on_each_member's_sign": {"agree": 2, "disagree": 0, "too_close_to_tell": 1}, "on_each_pair's_order": {"agree": 3, "disagree": 0}, "mean_difference": 2.0, "mean_absolute_difference_as_percent_of_the_mean_size": 16.3, "mean_absolute_difference_in_changes_between_members_as_percent_of_their_mean_size": 10.2}, "CCSD(T) against ωB97M-V": {"on_each_member's_sign": {"agree": 2, "disagree": 0, "too_close_to_tell": 1}, "on_each_pair's_order": {"agree": 3, "disagree": 0}, "mean_difference": 0.667, "mean_absolute_difference_as_percent_of_the_mean_size": 7.6, "mean_absolute_difference_in_changes_between_members_as_percent_of_their_mean_size": 6.9}, "ωB97M-V in C-PCM against ωB97M-V": {"on_each_member's_sign": {"agree": 2, "disagree": 0, "too_close_to_tell": 1}, "on_each_pair's_order": {"agree": 3, "disagree": 0}, "mean_difference": 2.4, "mean_absolute_difference_as_percent_of_the_mean_size": 19.5, "mean_absolute_difference_in_changes_between_members_as_percent_of_their_mean_size": 6.9}}}]}